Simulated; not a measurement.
{"step": "Al(C2H5)F2* → AlF2* + C2H5*", "face": "γ-TiAl(110)", "about": "Part of a network of reactions for the thermal atomic layer deposition of TiAl on itself. The slab was cut from the crystal at rev-vdW-DF2's lattice (a = 2.808, c = 4.064 Å), and is 8.4 Å thick, with its lowest 57% of atoms held and Al outermost. Its indices are those of the usual four-atom cell, whose a is √2 times that one. In rev-vdW-DF2 it had the lowest surface energy, by only 1 to 3%, of 8 endings of 5 low-index faces that aren't polar, each in its smallest cell, at chemical potentials midway between those of the film's equilibria with its two neighbouring solids. In rev-vdW-DF2's tests of this slab with Cl, CO and an adatom, a finer k-mesh than the energies' moved an energy of adsorption by up to 0.02 eV (1.3%), a wider cell (where the site was the same) by 0.02 eV (1.4%), and more held layers by 0.09 eV (6.0%), where the percentages are of those energies' mean size. The film is taken to be this form of the crystal, though it may grow in another, or be amorphous. The clean slab has no moment in rev-vdW-DF2, but r²SCAN+rVV10 has a magnetic state that is 5 meV an atom lower, which isn't used.", "method": "Plane-wave PAW DFT in our DFT code. rev-vdW-DF2 made the structures and vibrations, from starts that learned potentials proposed, and r²SCAN+rVV10, optB88-vdW and RPBE are single points on those structures. optB88-vdW is close kin to rev-vdW-DF2, so their agreement shows little, and RPBE has no dispersion, so it binds large fragments too weakly. A star marks what is adsorbed. Each fragment is alone in its cell on a clean face, where a film that grows is crowded and rough. Energies are electronic, with no zero-point energy unless they say so. The slab is Al48Ti36, with its lowest 48 atoms held, in a cell of 1.37 nm² by 25 Å, with a dipole correction. Its k-mesh is 2×2 shifted for structures and 3×3 for energies, which are extrapolated from a Gaussian smearing of 0.2 eV. Each energy had a search for lower electronic states. rev-vdW-DF2's also tested for a magnet, and the other methods have spin only where it found one. Wavenumbers are with the slab held still, so by the reduced mass the stretch of a bond to one of its atoms is too low, by up to about half where that atom is much the lighter. Reactants and products are each at their lowest found, and apart, from runs that aren't among those timed here. Free molecules and solids were relaxed in rev-vdW-DF2 too, in cells and meshes of their own, and each method has one cutoff for them and the slab. Atoms count as bonded within 1.22 times the sum of their covalent radii plus 0.1 Å, and hollows of different stacking aren't told apart.", "search": "The learned potential PET-MAD began 18 scans and 40 guesses with the bonds half made, and refined the lowest, which it also tried at 24 other places. Another learned potential climbed from 32 copies of the lowest tops. DFT tried 3 of the lowest paths, and a lower one may exist. Moves between sites and conformers are taken to be faster than the step. One calculator jumped between all these structures, which is the likely cause of any warning on its trajectory's energy.", "known_errors": ["Against 15 barriers of small molecules on Ru, Rh, Ir and NiAl, derived from measurements (three are those of functionals that match molecular beams, one of them RPBE), the mean absolute error was 0.41 eV (46% of the mean size) in rev-vdW-DF2, 0.50 (55%) in r²SCAN+rVV10, 0.35 (39%) in optB88-vdW and 0.16 (18%) in RPBE. On average rev-vdW-DF2 put the 7 from the gas 0.56 eV (77%) too low, the 5 splittings on the surface 0.29 eV (31%) too low and the 3 recombinations 0.28 eV (22%) too high. In rev-vdW-DF2, 29 differences between them of over 0.2 eV (0.87 on average) were 58% off, and 86% had the right sign. So rev-vdW-DF2 missed our pass mark (0.2 eV and 25%, with differences under 50% off and 85% right in sign). RPBE met it. Trends between faces are barely tested. No measured case had a halogen, a precursor or a large ligand, or was on Mo or a silicide.", "In all 26 whole reactions that were checked against tabulated enthalpies (of metal halides, carbonyls and RuO₄), all four methods put the way from the gaseous precursor to the film too far uphill, by a mean 1.6 to 1.9 eV a molecule (47% to 57% of the mean size). Their spread doesn't show this error, and how it's shared among the steps is unknown.", "A random 162 steps were searched again on PET-MAD alone, about three times as hard and from another seed. In rev-vdW-DF2 its top was over 0.1 eV lower (about 14% of a typical barrier) in 24, and that much higher in 11. Only 10 of the lower ones were converged saddles that lead to the products, and those were at most 0.5 eV lower.", "As a test of the program alone, VASP made r²SCAN+rVV10 single points on the same structures for 1099 steps of smaller fragments without spin. Its barriers differed from our DFT code's by a mean 0.004 eV (0.6% of their mean size), and by at most 0.03."], "outcome": "In DFT a rough band between a minimum of the reactants and one of the products showed no saddle above both, so the top is the highest minimum on it.", "top_above_the_reactants_eV": {"rev-vdW-DF2": 0.56, "r²SCAN+rVV10": 0.61, "optB88-vdW": 0.57, "RPBE": 0.58, "range": "0.05 eV, 9% of their mean size (0.05 eV without RPBE)"}, "top_above_the_free_molecule_eV": {"rev-vdW-DF2": -1.41, "r²SCAN+rVV10": -1.65, "optB88-vdW": -1.44, "RPBE": -0.67, "range": "0.98 eV, 76% of their mean size (0.24 eV without RPBE)", "signs": "agree"}, "reaction_energy_eV": {"rev-vdW-DF2": 0.54, "r²SCAN+rVV10": 0.63, "optB88-vdW": 0.56, "RPBE": 0.45, "range": "0.18 eV, 33% of their mean size (0.09 eV without RPBE)", "signs": "agree"}, "rates": {"about": "By transition-state theory, at kT/h over the highest in free energy of the top and the two sides, with no tunnelling, diffusion or count of equivalent paths. Where two fragments meet, a constant is per site, and is to be multiplied by both coverages. The adsorbate's atoms vibrate harmonically on a rigid slab, with imaginary modes and those under 50 cm⁻¹ raised to that, which understates the entropy of what is loosely bound.", "°C": [200, 300, 400], "forward": {"rev-vdW-DF2_zero_point_change_to_the_top_eV": -0.01, "rev-vdW-DF2_prefactor_over_the_top_at_300_°C_per_s": "3.1e+13", "log10_rate_constant_per_s": {"rev-vdW-DF2": [7.6, 8.7, 9.5], "r²SCAN+rVV10": [7.0, 8.2, 9.1], "optB88-vdW": [7.4, 8.6, 9.4], "RPBE": [7.4, 8.5, 9.3], "range": [0.6, 0.5, 0.4], "range_without_RPBE": [0.6, 0.5, 0.4]}}, "backward": {"rev-vdW-DF2_zero_point_change_to_the_top_eV": 0.0, "rev-vdW-DF2_prefactor_over_the_top_at_300_°C_per_s": "6.0e+12", "log10_rate_constant_per_s": {"rev-vdW-DF2": [12.5, 12.6, 12.7], "r²SCAN+rVV10": [12.9, 12.9, 13.0], "optB88-vdW": [12.5, 12.6, 12.7], "RPBE": [11.3, 11.6, 11.8], "range": [1.6, 1.3, 1.2], "range_without_RPBE": [0.4, 0.3, 0.3]}}, "from_the_gas": {"about": "Of an ideal gas that is trapped at every collision, and then either leaves or takes this step, on 15 sites a nm².", "collisions_per_site_and_s_at_10_Pa": [8300.0, 7600.0, 7000.0], "log10_chance_per_collision": {"rev-vdW-DF2": [0.0, 0.0, 0.0], "r²SCAN+rVV10": [0.0, 0.0, 0.0], "optB88-vdW": [0.0, 0.0, 0.0], "RPBE": [0.0, 0.0, -0.2], "range": [0.0, 0.0, 0.2], "range_without_RPBE": [0.0, 0.0, 0.0]}}}, "in_rev-vdW-DF2": {"apart": {"Al(C2H5)F2*": "Al to 4 Al and 1 Ti; F to 1 Al (×2)", "AlF2*": "Al to 4 Al and 1 Ti; F to 1 Al", "C2H5*": "C to 1 Al"}, "along_the_path": {"before": {"eV_against_the_top_on_the_structures_mesh": -0.55, "parting_Al1–C2_Å": 1.97, "bonded": "Al to 4 Al and 1 Ti; F to 1 Al (×2)"}, "top": {"eV_against_the_top_on_the_structures_mesh": 0.0, "parting_Al1–C2_Å": 3.03, "bonded": "Al to 4 Al and 1 Ti; C to 1 Al; F to 1 Al"}, "after": {"eV_against_the_top_on_the_structures_mesh": 0.0, "parting_Al1–C2_Å": 3.03, "bonded": "Al to 4 Al and 1 Ti; C to 1 Al; F to 1 Al"}}, "at_the_top": {"bonds_to_the_slab_Å": {"Al1–Ti(s)": [2.62], "Al1–Al(s)": [2.71, 2.81, 2.89, 3.05], "C2–Al(s)": [2.05], "F10–Al(s)": [1.89]}, "own_bonds_Å": {"C2–C5": 1.53, "Al1–F9": 1.68, "Al1–F10": 1.85}, "bader_charge_e": -1.43, "bader_charges_e": {"Al1": 1.12, "C2": -0.64, "C5": 0.03, "F9": -0.88, "F10": -0.97}, "work_function_eV": {"clean": 4.29, "with_it": 4.72}, "d_band_centre_of_the_bonded_atoms_when_clean_eV": 1.13, "largest_move_of_a_slab_atom_Å": 0.33, "wavenumbers_cm-1": "53 67 81 90 108 131 167 190 210 217 225 332 412 468 574 774 874 925 981 1140 1197 1355 1397 1411 1442 2851 2904 2943 2970 2988", "structure_Å": "Al1 0.00 0.00 1.36; C2 -2.20 1.85 2.33; H3 -1.97 0.93 2.91; H4 -3.29 1.97 2.43; C5 -1.47 3.04 2.96; H6 -0.38 2.96 2.86; H7 -1.70 3.14 4.04; H8 -1.78 4.00 2.49; F9 0.74 0.39 2.81; F10 -1.34 -1.17 1.86; Ti(s) 0.08 0.20 -1.25; Al(s) -2.03 -1.28 0.10; Al(s) 2.24 -1.20 -0.01; Al(s) -2.02 1.64 0.30; Al(s) 2.22 1.59 -0.01"}}, "notes": ["Another path has a saddle in rev-vdW-DF2, at +0.23 eV from this top.", "No barrier was sought between the gas and its adsorbed state."], "run_times": ["a search for a fragment's poses with the learned potential PET-MAD (94 atoms): 832 s on 16 vCPUs (AMD EPYC).", "a search for a step's saddles with the learned potential PET-MAD (94 atoms): 1,338 s on 16 vCPUs (AMD EPYC).", "rev-vdW-DF2 search for a saddle and its ends in our DFT code, with the learned potential PET-MAD choosing the steps, 2 runs (94 atoms): 181 to 6,997 s each on 16 vCPUs (AMD EPYC, Intel Xeon).", "rev-vdW-DF2 relaxation of a slab in our DFT code (84 atoms): 24 s on 16 vCPUs (AMD EPYC).", "rev-vdW-DF2 single point on a slab in our DFT code, with a search for lower electronic states, 3 runs (84 to 94 atoms): 22 to 262 s each on 16 vCPUs (AMD EPYC).", "r²SCAN+rVV10 single point on a slab in our DFT code, with a search for lower electronic states, 2 runs (84 to 94 atoms): 85 to 478 s each on 16 vCPUs (AMD EPYC, Intel Xeon).", "optB88-vdW single point on a slab in our DFT code, with a search for lower electronic states, 2 runs (84 to 94 atoms): 35 to 68 s each on 16 vCPUs (AMD EPYC).", "RPBE single point on a slab in our DFT code, with a search for lower electronic states, 2 runs (84 to 94 atoms): 26 to 37 s each on 16 vCPUs (AMD EPYC).", "searches for saddles and their ends with a learned potential, and not DFT (94 atoms): 79 s on one shared H100.", "rev-vdW-DF2 force constants of an adsorbate by finite differences in our DFT code, 2 runs (94 atoms): 480 to 766 s each on 16 vCPUs (AMD EPYC, Intel Xeon)."]}